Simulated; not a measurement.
{"formula": "NaLu(SeO4)2", "space_group": "C2/m", "property": "spin–orbit splittings at the band edges", "method": {"name": "r²SCAN with spin–orbit coupling", "program": "dft", "known_error": "In our tests on 11 semiconductors with no atom heavier than tellurium, r²SCAN's split-off energies were typically 5% under the measured ones (in Carrier and Wei, arXiv:cond-mat/0403409), while its gaps are usually too narrow, and its spin splittings have had only one test against measurement (Sakano et al., arXiv:1205.3005)."}, "notes": ["The bands, and so the gap, were made self-consistent with spin–orbit coupling, with no atom moved.", "The crystal has an inversion, which with time reversal keeps every level twofold, so no band's spins are split.", "r²SCAN puts lutetium's filled 4f level too high, so it may form the valence top here or mix into it, where a real crystal's doesn't.", "Coordinates of k are in the reciprocal axes of the conventional cell.", "The remaining notes are on the crystal's structure and ground state.", "The gap in r²SCAN is typically 20 to 30% too narrow, by our tests."], "values": {"r²SCAN_gap_without_the_coupling_eV": 4.35, "r²SCAN_gap_with_the_coupling_eV": 4.35, "valence_top_at": "zone-boundary point k = (1, 0, 0)", "conduction_bottom_at": "Γ", "valence_spin_splitting_meV": 0, "valence_spin_splitting_coefficient_α_eV_Å": 0, "conduction_spin_splitting_meV": 0, "conduction_spin_splitting_coefficient_α_eV_Å": 0}, "structure": {"cell": {"a": 8.664, "b": 5.669, "c": 7.295, "beta": 90.82}, "sites": [["Na", "2a", 0, 0, 0], ["Lu", "2c", 0, 0, 0.5], ["Se", "4i", 0.3568, 0, 0.2563], ["O", "4i", 0.2445, 0, 0.4368], ["O", "4i", 0.2664, 0, 0.0628], ["O", "8j", 0.0313, 0.263, 0.7238]], "relaxed_in": "r²SCAN", "starting_structure": "a calculated one, made by putting other elements into a structure from the Materials Project or the Crystallography Open Database and relaxing it with the learned potential PET-OMat"}, "ground_state": {"method": "r²SCAN", "program": "dft", "energy_above_hull_meV_per_atom": 9, "magnetic_order": "none"}, "notes_on_the_results": {"notes": ["Without the coupling, neither edge is a threefold level that lies clear of the other bands, so no split-off energy is given.", "The remaining notes are on the crystal's structure and ground state.", "The crystal lies 9 meV per atom above another structure of this formula, one built by analogy with a form of NaTmS₂O₈, in space group P2_1/m."]}, "run_times": {"this_property": ["r²SCAN+SOC single point with band energies (12 atoms, 48 k-points, with a search for the band edges over many further k-points): 18 s on 16 vCPUs (Intel Xeon)."]}}